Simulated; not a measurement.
{"formula": "K2PdI4", "space_group": "I4/mmm", "property": "Bader charges", "method": {"name": "r²SCAN+rVV10, with Bader's analysis of the density", "program": "our DFT code", "known_error": "In our tests on over 100 crystals, our DFT code's and VASP's mean charges of an element differed by 0.01 e in the median, and by about 0.3 e at most, in perchlorates, where our DFT code's match a calculation with all the electrons."}, "notes": ["A Bader charge is not an oxidation state: in a salt it's usually smaller, and in an alloy it also counts how the atoms share the space.", "Our own script averages the atoms' charges, and gives any maximum of the density on a bond between two like atoms of a non-metal or metalloid to those atoms.", "The values leave out spin–orbit coupling."], "caution": "The crystal's structure or ground state is in some doubt; see the notes after the results.", "values": {"mean_charges_e": {"K": 0.84, "Pd": 0.17, "I": -0.46}, "mean_basin_volumes_Å3": {"K": 22.5, "Pd": 25.5, "I": 49.7}}, "structure": {"cell": {"a": 7.931, "c": 9.017}, "sites": [["K", "4d", 0, 0.5, 0.25], ["Pd", "2a", 0, 0, 0], ["I", "8h", 0.2352, 0.2352, 0]], "relaxed_in": "r²SCAN+rVV10", "starting_structure": "a calculated one from the Alexandria database"}, "ground_state": {"method": "r²SCAN+rVV10", "program": "our DFT code", "energy_above_hull_meV_per_atom": 37, "magnetic_order": "none"}, "notes_on_the_results": {"notes": ["The basins leave out 5% of the cell, where the density is under 0.001 electrons per bohr³.", "The remaining notes are on the crystal's structure and ground state.", "In our tests on compounds of Rh, Ir, Pd, Pt or Au with oxygen or a halogen, so narrow a gap in r²SCAN+rVV10 was typically 45 to 65% narrower than HSE06's, which may itself be too wide."]}, "run_times": {"this_property": ["Our DFT code, r²SCAN+rVV10 single point with Bader charges (7 atoms, 128 k-points): 30 s on 4 vCPUs (Intel Xeon)."]}}